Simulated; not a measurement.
{"formula": "Ag2CuVTe4", "space_group": "P-42m", "property": "large polarons", "method": {"name": "r²SCAN+rVV10, by Fröhlich's model and Feynman's solution of it, from the band masses, the Born charges and the vibrations at Γ, with the response to a field in r²SCAN", "program": "dft", "known_error": "In our tests on six simple semiconductors and halides, the electrons' coupling lay within 20% of the value that follows from measurements in five (listed by Devreese, arXiv:cond-mat/0004497) and was half of it in CuCl (whose measured phonon we took from memory), and holes, edges of d or f bands and compounds of Pb, Bi or Po weren't tested."}, "notes": ["Spin–orbit coupling is left out. Where an edge is made of the levels of Te, other than s levels, it can change that carrier's mass severalfold, and the other values change with the mass.", "Masses are in electron masses, at the polar phonons' energy from each band edge, and α is the Fröhlich coupling. The model leaves out short-range forces, which can trap a carrier whatever its α.", "The remaining notes are on the crystal's structure and ground state.", "r²SCAN+rVV10 puts Cu's and Ag's filled d levels too high, so such a compound's gap is typically 0.6 to 1.1 eV too narrow, and can close."], "caution": "Some of these results are doubtful; see the notes after them.", "structure": {"cell": {"a": 6.275, "c": 5.911}, "sites": [["Ag", "2e", 0.5, 0, 0], ["Cu", "1b", 0.5, 0.5, 0.5], ["V", "1d", 0.5, 0.5, 0], ["Te", "4n", 0.2643, 0.2643, 0.2625]], "relaxed_in": "r²SCAN+rVV10", "starting_structure": "a calculated one, made by putting other elements into a structure from the Materials Project or the Crystallography Open Database and relaxing it with the learned potential PET-OMat"}, "values": {"electron_frohlich_coupling": null, "electron_polaron_binding_meV": null, "electron_polaron_mass_m_e": null, "hole_frohlich_coupling": 0.288, "hole_polaron_binding_meV": 3.5, "hole_polaron_mass_m_e": 0.57, "mean_longitudinal_polar_phonon_meV": 12}, "ground_state": {"method": "r²SCAN+rVV10", "program": "dft", "energy_above_hull_meV_per_atom": 63, "magnetic_order": "none"}, "notes_on_the_results": {"notes": ["ε∞ is 9.07 and ε₀ is 10.0, and 1/ε∞ − 1/ε₀, as a mean over directions, is 0.0107. The longitudinal polar modes that screen most lie between 10 and 20 meV.", "Electrons, at X: the conductivity mass is 2.1, and α uses ⟨√m⟩² = 2.3. Summed over the polar modes, α is 0.56, and with a mean phonon of 12 meV the length √(ħ/2mω) is 11.9 Å. The polaron is bound by 6.6 meV, and its mass is 2.4. By direction and band, the masses run from about 1.4 to 5.0 or more, so one mass stands for them only roughly. None of these numbers for the electrons counts as a value, since in r²SCAN+rVV10 another valley at Γ, or a flat stretch of the band, lies within 0.05 eV of their edge, and the model leaves that out.", "Holes, at A: the conductivity mass is 0.54, and α uses ⟨√m⟩² = 0.64. Summed over the polar modes, α is 0.29, and with a mean phonon of 12 meV the length √(ħ/2mω) is 22.3 Å. The polaron is bound by 3.5 meV, and its mass is 0.57. With the band's anisotropy, the coupling is taken to add to the polaron's mass as α = 0.35 would in a round band. By direction and band, the masses run from about 0.38 to 3.0 or more, so one mass stands for them only roughly.", "With so narrow a calculated gap, ε∞ and a light band's mass can be far off, and the polarons' values with them.", "The remaining notes are on the crystal's structure and ground state.", "The crystal's relaxation began in space group Cmm2 with 8 atoms in the primitive cell, and ended within 0.03 Å of the higher symmetry of space group P-42m."]}, "run_times": {"this_property": ["r²SCAN+rVV10 finite-difference Γ-point phonons with their ground state (8 atoms, 96 k-points): 6.7 min on 16 vCPUs (AMD EPYC).", "r²SCAN DFPT permittivity and Born charges with their ground state (8 atoms, 96 k-points, 10×10×10 k-mesh for the field's response in a reduced basis): 5.9 min on 16 vCPUs (AMD EPYC).", "r²SCAN+rVV10 single point with band energies (8 atoms, 96 k-points, bands at 91 k-points): 10 s on 16 vCPUs (AMD EPYC).", "r²SCAN+rVV10 single point with band energies, 5 runs (8 atoms, 96 k-points): from 15 s (bands at 6 k-points) to 23 s (bands at 56 k-points) on 4 vCPUs (AMD EPYC), summing to 90 s.", "Together these used 3.5 vCPU-hours."]}}